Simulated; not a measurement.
{"formula": "Ba2UMoO6", "space_group": "Fm-3m", "property": "refractive index and optical absorption", "method": {"name": "r²SCAN+U by independent particles, moved to HSE06's gap, without excitons, local fields, phonons or spin–orbit coupling", "program": "dft", "known_error": "We have no test on magnets, and in our tests on 54 other crystals with direct gaps over 1.2 eV, it missed the refractive index measured below the gap by 3% on average."}, "notes": ["In a magnet one shift for all transitions is crude, and those within an ion's own shell, which colour many such crystals, are missing. Its magnetic order, with its orbitals, has less symmetry than the given structure, and so adds to any difference between polarisations. Domains, or warmth, would average that part out. With uranium, spin–orbit coupling could lower the edge by anything from almost nothing to about 1.2 eV, and no value from this spectrum is corrected for that. If p, d or f levels of uranium form a band edge, spin–orbit coupling mixes them, which can brighten a weak or forbidden transition, though not one that parity forbids, and can shrink the spread between polarisations. r²SCAN+U misplaces the f levels of uranium, so the transitions from or to them are unreliable.", "Spin–orbit coupling, which is left out, splits a partly filled f shell, and may change the gap and this spectrum markedly.", "The onsets share the error of HSE06's gap. We have no test on such magnets, and in our tests on four magnetic dioxides of actinides HSE06 missed the measured gap by 0.3 eV on average.", "The remaining notes are on the crystal's structure and ground state.", "The ground state's moments on uranium are the spins alone, without the orbital moments that spin–orbit coupling brings. The real moments on uranium, and their order, may be quite different, or they may vanish.", "The gap in r²SCAN+U may be too narrow, but a U on Mo or W can also open a gap in a crystal that is really a metal.", "r²SCAN+U can choose the wrong magnetic order, or give one to a crystal that really has none."], "caution": "Some of these results are doubtful; see the notes after them.", "values": {"refractive_index_at_long_wavelengths": 2.25, "electronic_permittivity": 5.05, "refractive_index_at_589_nm": 2.4, "abbe_number": null, "onset_of_direct_absorption_at_1_per_μm_eV": 2.53, "onset_above_band_gap_eV": 0.45, "onset_of_direct_absorption_at_10_per_μm_eV": 2.97, "direct_absorption_at_589_nm_per_μm": 0, "efficiency_of_an_ideal_solar_cell_0.5_μm_thick_by_direct_absorption_percent": 9.6}, "structure": {"cell": {"a": 8.518}, "sites": [["Ba", "8c", 0.25, 0.25, 0.25], ["U", "4a", 0, 0, 0], ["Mo", "4b", 0.5, 0.5, 0.5], ["O", "24e", 0.2516, 0, 0]], "relaxed_in": "r²SCAN+U (U = 1 eV on uranium and 2.7 eV on Mo)", "starting_structure": "a calculated one from the Alexandria database"}, "ground_state": {"method": "r²SCAN+U", "program": "dft", "energy_above_hull_meV_per_atom": 0, "magnetic_order": "antiferromagnetic"}, "notes_on_the_results": {"notes": ["Every transition is moved up by 0.18 eV, which makes the least direct gap 2.43 eV, as in HSE06. The band gap in HSE06 is 2.07 eV, and without phonons nothing is absorbed between the two.", "The transition across r²SCAN+U's least direct gap is forbidden or nearly so: its Kane energy 2|p|²/m is under 0.01 eV. The first transition at that point whose mean Kane energy is 1 eV or more lies 2.41 eV higher.", "Some polarisation reaches 1 per μm at 2.52 eV, and at 2.83 eV all of them do, a spread of 0.31 eV.", "Up to 9 eV, the mean ε₂, smoothed by 0.1 eV, has peaks of 4.2 at 3.1 eV, 0.87 at 3.7 eV and 7.1 at 8.1 eV.", "The mean index rises by 0.3490 from 656 to 486 nm, for an Abbe number of 4.0, which doesn't count, since the crystal absorbs at or near those wavelengths.", "Sunlight (AM1.5G) offers 13.0 mA/cm² above the band gap of 2.07 eV, of which a film 500 nm thick on a mirror, with no reflection at its front, absorbs 5.9 by direct transitions. With only the radiative loss of a perfect absorber with that gap, a film's efficiency would be 9.6%. With so indirect a gap a real film also absorbs with a phonon's help, as silicon does, and could be far more efficient.", "The order of its spins splits polarisations that the given structure makes alike, so the spread of the onsets is unsure, and the birefringence may owe something to that order.", "HSE06 can hold up moments and open a false gap in a compound of a 4d or 5d metal that is really a metal, as many ruthenates and molybdates are.", "The remaining notes are on the crystal's structure and ground state.", "The lowest calculated mixture of competing phases rests on the fitted energy of Mo, with which that metal's compounds are usually off by 0.1 eV for each of its atoms, and seldom by over 0.3. Alloys and other metal-rich compounds of Mo are left out in r²SCAN+U, and one of them might lower the mixture."]}, "run_times": {"this_property": ["HSE06 single point with band energies, 2 runs (20 atoms, 32 k-points, bands at 2 k-points, spin-polarised): 3.0 to 3.7 min each on 16 vCPUs (AMD EPYC).", "PBEsol+U single point, 2 runs (20 atoms, 8 k-points, spin-polarised): 12 to 14 s each on 4 vCPUs (AMD EPYC).", "PBEsol+U search for the lowest filling of the orbitals (20 atoms, 8 k-points, spin-polarised, light settings): 51 s on 4 vCPUs (Intel Xeon).", "r²SCAN+U single point with independent-particle optics (20 atoms, 108 k-points, 119 empty bands, k·p interpolation between the k-points, spin-polarised): 27 min on 4 vCPUs (Intel Xeon).", "r²SCAN+U single point with independent-particle optics (20 atoms, 108 k-points, 1 k-point for the optics, 84 empty bands, spin-polarised): 34 s on 16 vCPUs (AMD EPYC).", "Together these used 3.8 vCPU-hours."]}}